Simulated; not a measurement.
{"material": "amorphous Hf₈₂La₁₂Y₆ oxide", "family": "amorphous high-κ oxides", "design": {"base": "Hf", "second": "La", "second_percent": 12, "third": "Y", "third_percent": 6, "fourth": null, "fourth_percent": 0, "nitrogen": 0}, "nominal_atomic_percent": {"Hf": 28.18, "La": 4.12, "O": 65.64, "Y": 2.06}, "method": "One cell of this glass, which learned potentials quenched from the melt and DFT then relaxed. One cell's values scatter about the glass's. Springs kept the hot anions from pairing. So fast a quench leaves more disorder than a real glass has, and the composition may really crystallise or unmix. VASP then calculated the cells in r²SCAN+rVV10 at one k-point, without spin. A cell counts as relaxed if no force is over 0.15 eV/Å. A learned potential proposes how the ions follow a strain or a field, and directions in which it slides are pinned. That can leave one cell's modulus a fifth too high. The moduli are Voigt's averages, an upper bound. Neighbours are counted within 1.32 times the cation's usual distance to its three nearest anions, and their means are over the cations. The mean bond length averages each kind of bond's median. The formation energy is from the elements' crystals and molecules, whose runs had their own cutoff and k-meshes, with no correction. The electrons' responses are plain r²SCAN's. The spectrum is of independent electrons on a finer mesh, with the empty bands raised by HSE06's shift. Tauc's line is fitted where α is 30,000 to 200,000 per cm, and no gap is given where it ends well below the cells' lowest transitions. The index is at 633 nm, from ε∞ in a finite field, with that spectrum's dispersion.", "check_against_measurements": {"summary": "Against measurements on dense films and bulk glasses of oxides and oxynitrides, this method's mean error, and its root-mean-square error in a change, were: density 1% low and 5% (45 cases); Young's modulus 18% low and 21% (29 cases); index 1% high and 3% (34 cases); dielectric constant κ 3% low and 37% (76 cases); Tauc gap 13% low and 23% (31 cases, and 1 with no value). Over amorphous materials of all sorts, they were 1% high and 2% for 50 bond lengths, and 1% high and 13% for 53 coordination numbers. No formation energy or thermal conductivity was compared.", "properties": {"density": {"bar": "met", "least_change_taken_as_resolved": "12%"}, "Young's modulus": {"bar": "missed, with an error in a change of 21% (23% among films), against a bar of 11% and 64% for predicting no change", "least_change_taken_as_resolved": "26%"}, "refractive index": {"bar": "missed, with an error in a change of 4.1% among films, against a bar of 3.5% and 19% for predicting no change", "least_change_taken_as_resolved": "7%"}, "dielectric constant κ": {"bar": "missed, with an error in a change of 37% (45% among films), against a bar of 15% and 90% for predicting no change", "least_change_taken_as_resolved": "57%"}, "Tauc gap": {"bar": "missed, with an error in a change of 23%, against a bar of 9% and 39% for predicting no change", "least_change_taken_as_resolved": "26%"}, "mean bond length": {"bar": "missed, with an error in a change of 2.7% among films, against a bar of 2% and 22% for predicting no change", "least_change_taken_as_resolved": "4%"}, "mean coordination number": {"bar": "missed, with an error in a change of 13% (15% among films), against a bar of 10% and 69% for predicting no change", "least_change_taken_as_resolved": "17%"}}}, "atoms_in_the_cell": {"Hf": 28, "La": 4, "O": 65, "Y": 2}, "density_g_per_cm3": 9.287, "youngs_modulus_gpa": 158.769, "mean_coordination": 6.853, "mean_bond_length_angstrom": 2.189, "formation_energy_ev_per_atom": -3.776, "static_dielectric_constant": 23.108, "refractive_index": 2.128, "tauc_gap_ev": 5.391, "bulk_modulus_gpa": 152.057, "shear_modulus_gpa": 59.869, "electronic_dielectric_constant": 4.397, "hse06_gap_between_levels_at_gamma_ev": 5.133, "failures": [], "structure_from_the_learned_potential": {"cubic_cell_side_angstrom": 10.678, "positions_angstrom": {"Hf": [[9.43, 4.66, 7.483], [3.868, 6.397, 4.735], [4.118, 3.183, 3.852], [4.898, 1.402, 8.659], [6.839, 4.822, 2.568], [0.167, 10.05, 6.721], [7.362, 9.808, 6.164], [9.91, 3.354, 0.228], [7.003, 4.932, 9.622], [1.672, 8.414, 3.557], [6.454, 1.176, 2.625], [6.941, 9.403, 0.464], [8.958, 7.927, 8.438], [6.919, 2.68, 5.55], [9.687, 3.634, 3.839], [1.966, 4.672, 9.566], [1.816, 4.948, 2.164], [3.523, 10.483, 1.033], [8.976, 9.671, 3.332], [1.826, 8.559, 9.4], [1.468, 6.295, 7.008], [1.818, 1.325, 9.095], [1.317, 1.43, 2.901], [10.4, 10.342, 0.418], [7.543, 6.071, 5.495], [4.577, 3.381, 0.539], [6.021, 8.544, 3.61], [4.806, 4.796, 7.139]], "La": [[4.939, 8.04, 8.197], [9.745, 6.752, 1.505], [3.679, 10.538, 5.781], [8.125, 1.104, 8.801]], "O": [[0.73, 3.006, 9.477], [2.334, 6.684, 9.064], [9.087, 6.517, 6.79], [1.48, 9.66, 5.24], [5.439, 1.658, 4.439], [0.346, 8.101, 7.688], [3.545, 4.281, 5.414], [8.388, 5.493, 3.686], [0.217, 5.119, 3.271], [8.369, 4.482, 1.099], [5.664, 0.033, 7.403], [7.172, 4.907, 7.446], [6.294, 0.199, 9.911], [4.752, 1.386, 1.282], [10.38, 8.173, 3.226], [5.479, 2.841, 7.076], [1.596, 0.762, 0.666], [7.867, 2.581, 3.482], [8.677, 3.62, 9.147], [5.624, 3.214, 2.357], [0.329, 8.387, 0.217], [5.898, 6.605, 2.977], [1.956, 6.951, 2.085], [2.775, 1.774, 4.498], [10.493, 0.01, 2.449], [0.663, 10.311, 9.189], [9.427, 10.009, 5.257], [7.948, 0.24, 1.684], [0.275, 2.243, 4.499], [3.147, 1.507, 7.482], [5.438, 9.077, 5.488], [8.679, 3.822, 5.704], [5.841, 5.125, 0.716], [2.481, 10.278, 2.792], [7.18, 8.225, 7.577], [5.175, 5.62, 8.896], [8.986, 9.878, 7.657], [8.71, 9.33, 10.141], [0.598, 1.264, 7.262], [2.656, 4.42, 7.702], [1.871, 6.913, 4.962], [7.843, 8.358, 2.132], [6.122, 4.37, 4.596], [7.674, 8.007, 4.83], [5.789, 7.929, 10.52], [5.419, 9.781, 2.021], [9.576, 1.405, 10.501], [2.69, 2.979, 2.273], [5.595, 6.386, 5.943], [10.574, 2.771, 2.051], [8.343, 6.455, 9.693], [7.108, 10.386, 4.039], [0.232, 5.484, 8.559], [3.538, 0.279, 9.703], [2.894, 9.187, 7.777], [3.225, 8.647, 0.219], [3.688, 5.175, 3.087], [0.547, 4.969, 0.516], [7.799, 1.167, 6.429], [5.987, 2.952, 9.794], [0.42, 4.655, 6.193], [3.478, 6.562, 6.781], [3.286, 2.841, 9.765], [3.221, 5.02, 0.484], [3.895, 8.082, 3.591]], "Y": [[4.292, 6.888, 1.198], [1.732, 2.888, 6.171]]}}, "structure_relaxed_by_dft": {"cubic_cell_side_angstrom": 10.658, "positions_angstrom": {"Hf": [[9.407, 4.644, 7.463], [3.881, 6.368, 4.722], [4.114, 3.168, 3.837], [4.893, 1.408, 8.655], [6.823, 4.801, 2.572], [0.164, 10.029, 6.716], [7.344, 9.802, 6.158], [9.887, 3.348, 0.219], [6.988, 4.921, 9.621], [1.683, 8.401, 3.548], [6.444, 1.172, 2.619], [6.931, 9.376, 0.471], [8.948, 7.903, 8.427], [6.901, 2.674, 5.545], [9.67, 3.627, 3.833], [1.958, 4.676, 9.534], [1.819, 4.936, 2.147], [3.525, 10.46, 1.016], [8.96, 9.645, 3.343], [1.809, 8.536, 9.382], [1.465, 6.285, 6.974], [1.812, 1.328, 9.074], [1.309, 1.421, 2.886], [10.373, 10.318, 0.413], [7.537, 6.075, 5.488], [4.552, 3.383, 0.548], [6.007, 8.53, 3.608], [4.787, 4.795, 7.134]], "La": [[4.932, 8.033, 8.189], [9.724, 6.716, 1.532], [3.662, 10.517, 5.772], [8.095, 1.097, 8.794]], "O": [[0.722, 3.003, 9.446], [2.328, 6.671, 9.022], [9.076, 6.509, 6.782], [1.472, 9.635, 5.223], [5.432, 1.643, 4.434], [0.347, 8.082, 7.668], [3.541, 4.278, 5.392], [8.373, 5.488, 3.674], [0.206, 5.114, 3.24], [8.342, 4.463, 1.091], [5.694, 0.043, 7.395], [7.161, 4.907, 7.446], [6.259, 0.194, 9.92], [4.738, 1.389, 1.277], [10.368, 8.164, 3.228], [5.479, 2.842, 7.071], [1.592, 0.753, 0.66], [7.846, 2.593, 3.464], [8.656, 3.603, 9.131], [5.615, 3.197, 2.354], [0.31, 8.359, 0.2], [5.88, 6.585, 3.016], [1.954, 6.938, 2.076], [2.768, 1.766, 4.479], [10.477, 0.006, 2.449], [0.655, 10.29, 9.167], [9.407, 10.009, 5.253], [7.944, 0.234, 1.688], [0.28, 2.243, 4.491], [3.153, 1.517, 7.467], [5.424, 9.057, 5.487], [8.648, 3.835, 5.687], [5.82, 5.121, 0.735], [2.48, 10.25, 2.778], [7.17, 8.197, 7.56], [5.151, 5.603, 8.9], [8.972, 9.85, 7.642], [8.686, 9.335, 10.113], [0.609, 1.259, 7.242], [2.645, 4.416, 7.673], [1.882, 6.882, 4.941], [7.819, 8.338, 2.136], [6.099, 4.357, 4.589], [7.671, 8.006, 4.824], [5.785, 7.901, 10.504], [5.406, 9.761, 2.014], [9.561, 1.402, 10.483], [2.692, 2.973, 2.248], [5.592, 6.369, 5.94], [10.552, 2.761, 2.045], [8.335, 6.442, 9.69], [7.091, 10.369, 4.038], [0.227, 5.475, 8.531], [3.526, 0.282, 9.678], [2.868, 9.192, 7.753], [3.224, 8.625, 0.204], [3.694, 5.158, 3.061], [0.543, 4.954, 0.505], [7.813, 1.186, 6.424], [5.98, 2.942, 9.788], [0.413, 4.641, 6.165], [3.482, 6.549, 6.769], [3.278, 2.838, 9.744], [3.207, 5.02, 0.476], [3.886, 8.07, 3.586]], "Y": [[4.279, 6.874, 1.208], [1.735, 2.881, 6.156]]}}, "run_times": ["melt and quench on the learned potential PET-MAD-S 1.6 (with VASP's single points, to correct its pressure), 6 runs (99 atoms): 5,638 to 8,341 s each on 4 vCPUs (AMD EPYC).", "r²SCAN+rVV10 relaxation in VASP, 6 runs (99 atoms): 360 to 2,851 s each on 16 vCPUs (AMD EPYC, Intel Xeon).", "r²SCAN response to a field in VASP, 4 runs (99 atoms): 1,597 to 3,383 s each on 16 vCPUs (AMD EPYC, Intel Xeon).", "r²SCAN+rVV10 force constants in VASP, 4 runs (99 atoms): 733 to 2,296 s each on 16 vCPUs (AMD EPYC, Intel Xeon).", "r²SCAN+rVV10 elastic constants in VASP, 6 runs (99 atoms): 1,496 to 3,519 s each on 16 vCPUs (AMD EPYC, Intel Xeon).", "HSE06 levels in VASP, 4 runs (99 atoms): 277 to 337 s each on 16 vCPUs (AMD EPYC, Intel Xeon).", "r²SCAN optical spectrum in VASP, 4 runs (99 atoms): 830 to 1,580 s each on 16 vCPUs (AMD EPYC)."]}